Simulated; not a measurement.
{"formula": "Ti3Ni4P4", "space_group": "Pm", "property": "electric field gradients and quadrupole couplings", "method": {"name": "r²SCAN", "program": "our DFT code", "known_error": "In our tests on 74 crystals, 83 quadrupole couplings of various elements lay typically 10% from the measured ones, and within 25% four times in five, though small ones can be far off."}, "notes": ["The gradients are for atoms at rest. Vzz is the tensor's principal value of largest size. A coupling is the size of eQVzz/h, for the isotope's tabulated quadrupole moment Q (Stone, IAEA, INDC(NDS)-0833, 2021). A site's number counts its element's sites in the structure's order.", "The gradient at Ni1, Ni2, Ni3 and Ni4 is less sure than the known error says. In our repeats of gradients over 0.3 × 10²¹ V/m² that passed our other checks, our DFT code's and VASP's sizes differed by over a quarter at 17 of 48 sites of Ni and 12 of 44 of Ir, against 4% of all others."], "caution": "Some of these results are doubtful; see the notes after them.", "values": {"sites": {"Ti1": {"Vzz_1e21_V_per_m2": -1.55, "asymmetry": 0.37, "Vzz_axis": "towards a neighbouring P", "isotope": "49Ti", "quadrupole_coupling_size_MHz": 9.25, "highest_NQR_line_MHz": 1.95}, "Ti2": {"Vzz_1e21_V_per_m2": -2.01, "asymmetry": 0.04, "Vzz_axis": "along c (towards a neighbouring Ni)", "isotope": "49Ti", "quadrupole_coupling_size_MHz": 12.0, "highest_NQR_line_MHz": 2.57}, "Ti3": {"Vzz_1e21_V_per_m2": -2.94, "asymmetry": 0.91, "Vzz_axis": "towards a neighbouring Ni", "isotope": "49Ti", "quadrupole_coupling_size_MHz": 17.6, "highest_NQR_line_MHz": 3.43}, "Ni1": {"Vzz_1e21_V_per_m2": -1.8, "asymmetry": 0.59, "isotope": "61Ni", "quadrupole_coupling_size_MHz": 7.03, "highest_NQR_line_MHz": 3.72}, "Ni2": {"Vzz_1e21_V_per_m2": -1.74, "asymmetry": 0.11, "isotope": "61Ni", "quadrupole_coupling_size_MHz": 6.83, "highest_NQR_line_MHz": 3.42}, "Ni3": {"Vzz_1e21_V_per_m2": 1.39, "asymmetry": 0.67, "isotope": "61Ni", "quadrupole_coupling_size_MHz": 5.46, "highest_NQR_line_MHz": 2.92}, "Ni4": {"Vzz_1e21_V_per_m2": 2.85, "asymmetry": 0.06, "isotope": "61Ni", "quadrupole_coupling_size_MHz": 11.2, "highest_NQR_line_MHz": 5.59}, "P1": {"Vzz_1e21_V_per_m2": 0.99, "asymmetry": 0.19}, "P2": {"Vzz_1e21_V_per_m2": -5.16, "asymmetry": 0.56}, "P3": {"Vzz_1e21_V_per_m2": 3.78, "asymmetry": 0.11}, "P4": {"Vzz_1e21_V_per_m2": 1.6, "asymmetry": 0.18}}}, "structure": {"cell": {"a": 5.988, "b": 3.542, "c": 6.785, "beta": 90.17}, "sites": [["Ti", "1a", 0, 0, 0], ["Ti", "1a", 0.4955, 0, 0.85], ["Ti", "1b", 0.5505, 0.5, 0.4887], ["Ni", "1a", 0.3922, 0, 0.2319], ["Ni", "1a", 0.8859, 0, 0.6092], ["Ni", "1b", 0.1685, 0.5, 0.7271], ["Ni", "1b", 0.6647, 0.5, 0.1121], ["P", "1a", 0.2579, 0, 0.5403], ["P", "1a", 0.7781, 0, 0.2955], ["P", "1b", 0.2845, 0.5, 0.0544], ["P", "1b", 0.7908, 0.5, 0.7966]], "relaxed_in": "r²SCAN", "starting_structure": "a calculated one from the Open Quantum Materials Database"}, "ground_state": {"method": "r²SCAN", "program": "our DFT code", "energy_above_hull_meV_per_atom": 0, "magnetic_order": "none"}, "notes_on_the_results": {"notes": ["At Ni1, Ni2, Ni3, Ni4, P1, P2, P3 and P4, a coarser mesh of k-points may change the gradient by up to a quarter, or by 0.04 × 10²¹ V/m² where it is small.", "Where the asymmetry is near 1, Vzz's sign and axis say little."]}, "run_times": {"this_property": ["Our DFT code, r²SCAN single point with electric field gradients, 2 runs (11 atoms): 23 s (600 k-points) and 52 s (1,274 k-points) on 16 vCPUs (AMD EPYC)."]}}